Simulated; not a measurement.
{"formula": "Sr2PdZrO6", "space_group": "P2_1/c", "property": "Seebeck coefficient against doping and temperature", "of": {"carriers": "electrons"}, "method": {"name": "Boltzmann equation at a constant relaxation time, on HSE06's bands with spin–orbit coupling, as our own script fitted them to its levels and r²SCAN's", "program": "The DFT code and BoltzTraP2 26.3.1", "known_error": "In our only tests with gaps over 1 eV in r²SCAN, on three oxides and TiCoSb, whose gaps reach 2.2 eV, it fell short of all 14 measured coefficients, typically by a third. Our checks add no k-points between the lines that a note describes, so a value can occasionally be off by several times what they show, above all where many bands cross near an edge, as in a supercell."}, "notes": ["Each mass is that of one parabolic band with as many electrons and the same conductivity or Seebeck coefficient.", "The values without an axis are for grains of all orientations side by side. In so low a symmetry the axes are the conductivity's principal ones, which are found anew at each doping and temperature.", "While one sign of carrier conducts, the coefficient depends on how the relaxation time changes with energy, and not on its length. The second set of values has scattering in proportion to the density of states, which in doped crystals missed measurements by more, nearly always falling short, and sometimes had the wrong sign.", "The highest power factor is sought among the dopings of 10¹⁷ to 10²¹ per cm³ that give the coefficient the carriers' own sign, and leave the Fermi level within 0.5 eV of the gap.", "Doping only moves the Fermi level in the static crystal's bands, which is crude at 10²¹ per cm³. Phonon drag and polarons are left out, and whether the crystal can be so doped or so heated isn't calculated.", "The remaining notes are on the crystal's structure and ground state.", "In our tests on compounds of Rh, Ir, Pd, Pt or Au with oxygen or a halogen, the gap in r²SCAN was typically 30 to 50% narrower than HSE06's, which may itself be too wide."], "values": {"net_doping_per_cm3": [1e+18, 1e+19, 1e+20, 1e+21], "seebeck_coefficient_microvolt_per_K": {"300 K": [-636, -437, -240, -61], "600 K": [-696, -498, -300, -106], "900 K": [-730, -532, -334, -138]}, "seebeck_coefficient_with_scattering_by_density_of_states_microvolt_per_K": {"300 K": [-577, -382, -210, -55], "600 K": [-675, -477, -282, -93], "900 K": [-711, -513, -315, -118]}, "seebeck_coefficient_by_axis_microvolt_per_K": {"best conducting": {"300 K": [-624, -426, -230, -58], "600 K": [-688, -490, -292, -102], "900 K": [-724, -526, -328, -134]}, "second": {"300 K": [-643, -445, -247, -63], "600 K": [-701, -502, -304, -109], "900 K": [-734, -536, -337, -140]}, "third": {"300 K": [-643, -445, -247, -63], "600 K": [-701, -502, -304, -109], "900 K": [-734, -536, -337, -141]}}, "conductivity_over_relaxation_time_1e18_per_ohm_m_s": {"300 K": [0.056, 0.56, 5.6, 52], "600 K": [0.053, 0.53, 5.3, 49], "900 K": [0.05, 0.5, 4.9, 46]}, "conductivity_over_relaxation_time_by_axis_1e18_per_ohm_m_s": {"best conducting": {"300 K": [0.067, 0.67, 6.5, 54], "600 K": [0.058, 0.58, 5.8, 51], "900 K": [0.053, 0.53, 5.2, 47]}, "second": {"300 K": [0.052, 0.52, 5.3, 52], "600 K": [0.052, 0.52, 5.2, 49], "900 K": [0.049, 0.49, 4.9, 46]}, "third": {"300 K": [0.051, 0.51, 5.1, 51], "600 K": [0.05, 0.5, 5.0, 48], "900 K": [0.048, 0.48, 4.7, 45]}}, "fermi_level_above_the_conduction_band_bottom_eV": {"300 K": [-0.11, -0.05, 0.01, 0.14], "600 K": [-0.29, -0.17, -0.05, 0.13], "900 K": [-0.48, -0.3, -0.12, 0.11]}, "conductivity_mass_in_electron_masses": {"300 K": [0.5, 0.5, 0.5, 0.54], "600 K": [0.53, 0.53, 0.53, 0.57], "900 K": [0.57, 0.57, 0.57, 0.61]}, "seebeck_mass_in_electron_masses": {"300 K": [3.0, 3.0, 2.9, 2.1], "600 K": [2.4, 2.4, 2.4, 1.9], "900 K": [2.1, 2.1, 2.1, 1.8]}, "highest_power_factor_over_relaxation_time_1e10_W_per_m_K2_s": {"300 K": 38, "600 K": 68, "900 K": 93}, "doping_at_that_power_factor_per_cm3": {"300 K": 2e+20, "600 K": 4e+20, "900 K": 6e+20}, "seebeck_coefficient_at_that_power_factor_microvolt_per_K": {"300 K": -167, "600 K": -175, "900 K": -176}, "gap_of_these_bands_eV": 2.92}, "structure": {"cell": {"a": 5.691, "b": 5.667, "c": 9.826, "beta": 125.28}, "sites": [["Sr", "4e", 0.2454, 0.0191, 0.7489], ["Pd", "2a", 0, 0, 0], ["Zr", "2d", 0.5, 0, 0.5], ["O", "4e", 0.1907, 0.2287, 0.4712], ["O", "4e", 0.2407, 0.7202, 0.4704], ["O", "4e", 0.3012, 0.0067, 0.2453]], "relaxed_in": "r²SCAN", "starting_structure": "a calculated one from the Alexandria database"}, "ground_state": {"method": "r²SCAN", "program": "dft", "energy_above_hull_meV_per_atom": 0, "magnetic_order": "none"}, "notes_on_the_results": {"notes": ["The bands are r²SCAN's, corrected by a fit to HSE06's own levels at 38 k-points. Near the edges the fit misses a point that is left out of it by about 6 meV, on average.", "The bands have a gap of 2.92 eV, against a gap of 1.59 eV in r²SCAN with spin–orbit coupling.", "Within 0.3 eV of their bottom, the conduction bands have minima at Γ (one valley), at the zone-boundary point k = (0.5, 0.5, −0.5) (one valley, 0.04 eV higher), at the zone-boundary point k = (0, 0, 0.5) (one valley, 0.04 eV higher) and at Γ (one valley, 0.05 eV higher). Here k is in the reciprocal axes of the conventional cell. Valleys with a barrier of under 15 meV between them count as one. Where two bands cross, the interpolation can make the crossing look like a valley.", "The sums count the calculated bands' states within 1.2 eV of the band edges, with BoltzTraP2's limit on the Fermi function's argument (fd._FD_XMAX) set to 60. For the second set, our script finds the mean squared velocity at each energy in bins of 0.005 meV, on up to eight randomly shifted k-meshes.", "BoltzTraP2 interpolated the bands from 1,600 k-points that symmetry leaves distinct, and misses further points near the edges by about 1 meV. The crystal's lattice planes lie up to 8.0 Å apart, so each k-point near a band edge was put on a line of 12 across the zone, at right angles to those planes. As a check, the sums were repeated with lines of half as many, and with a Fourier series that is smoother from one line to the next, each time with other random shifts. That changes the given tables of Seebeck coefficients and conductivities by 2% or less, with a coefficient's size taken as at least 86 μV/K and at most 500."]}, "run_times": {"this_property": ["r²SCAN+SOC single point with band energies, 9 runs (20 atoms, 36 k-points): from 15 s (bands at 8 k-points) to 54 s (bands at 68 k-points) on 16 vCPUs (AMD EPYC), summing to 5.6 min.", "Gaussian-process model of a hybrid's correction to the bands, 3 runs: 4 to 5 s each on 4 vCPUs (AMD EPYC), summing to 13 s.", "HSE06+SOC single point with band energies, 3 runs (20 atoms, 18 k-points, light settings): from 75 s (bands at 12 k-points) to 2.0 min (bands at 9 k-points) on 32 vCPUs, summing to 4.6 min.", "r²SCAN+SOC single point with band energies, 13 runs (20 atoms, 36 k-points): from 46 s to 4.3 min (both of those: bands at 86 k-points) on 16 vCPUs (Intel Xeon), summing to 26 min.", "BoltzTraP2, band interpolation and Boltzmann transport, 3 runs (20 atoms, 19 bands): from 31 s (1,600 irreducible k-points) to 43 s (1,300 irreducible k-points) on 4 vCPUs (AMD EPYC), summing to 1.9 min.", "BoltzTraP2, band interpolation and search for valleys (20 atoms, 19 bands, 487 irreducible k-points): 4 s on 4 vCPUs (AMD EPYC).", "Together these used 11 vCPU-hours."]}}